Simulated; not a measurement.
{"formula": "AgZnAl2", "space_group": "R-3m", "property": "orbital make-up of the electronic states", "method": {"name": "r²SCAN, with Löwdin's projections of the states", "program": "our DFT code", "known_error": "In our tests on 61 crystals, our DFT code and VASP agreed within 0.05 eV on a centre and 1 point on a share nine times in ten, but another choice of orbitals often changes a share by 10 to 60% of itself, and typically moves a centre by 0.1 eV, or by 0.3 for an early metal's d and 0.7 for a metal's p."}, "notes": ["Our DFT code projects the states on free atoms' orbitals, made orthogonal by Löwdin's method, and our own script averages over energy, so counts and shares are approximate.", "A shell's centre is the mean energy of the middle 80% of its filled states, over all its element's atoms, and its marks are the means around their 10% and 90% points. Its count includes its share of the bonds, so a formally empty shell has one too.", "In our tests against measurement (in arXiv:1505.05245 and arXiv:2007.11150), r²SCAN put the d states of Zn and Cd 1.6 to 3.2 eV too high.", "Energies are from the Fermi level, and states are counted down to −12 eV, or −17 for Zn 3d and Al 3p. A shell may have gaps between its marks, so its centre is a mean and needn't be a level. Weight in a distant band can pull a mark far out, and the centre too.", "Densities of states are of both spins, and are converged to about 5%, except beside narrow peaks and in dips. Those at the Fermi level are averaged over about 0.1 eV, so beside a steep edge they take in its tail."], "caution": "Some of these results are doubtful; see the notes after them.", "structure": {"cell": {"a": 2.933, "c": 25.709}, "sites": [["Ag", "3a", 0, 0, 0], ["Zn", "3b", 0, 0, 0.5], ["Al", "6c", 0, 0, 0.2482]], "relaxed_in": "r²SCAN", "starting_structure": "a calculated one from the Alexandria database"}, "values": {"filled_shells": {"Ag 4d": {"electrons_per_atom": 9.8, "centre_eV": -5.88, "lower_mark_eV": -7.1, "upper_mark_eV": -4.4}, "Zn 3d": {"electrons_per_atom": 9.9, "centre_eV": -7.91, "lower_mark_eV": -8.3, "upper_mark_eV": -7.5}, "Al 3p": {"electrons_per_atom": 2.5, "centre_eV": -4.2, "lower_mark_eV": -8.5, "upper_mark_eV": -0.8}}, "states_at_the_fermi_level_per_eV_per_atom": 0.26, "mean_states_per_eV_per_atom_in_ranges_from_the_fermi_level": {"−1.5 to 0 eV": 0.3, "−0.3 to 0 eV": 0.24, "0 to 0.3 eV": 0.27, "0 to 1.5 eV": 0.3}, "shares_at_the_fermi_level_percent": {"Al 3p": 47, "Ag 4d": 5, "Zn 3d": 1, "the rest": 47}, "states_at_the_fermi_level_per_eV_per_atom_of_its_element": {"Ag 4d": 0.051, "Zn 3d": 0.01, "Al 3p": 0.24}}, "ground_state": {"method": "r²SCAN", "program": "our DFT code", "energy_above_hull_meV_per_atom": 28, "magnetic_order": "none"}, "notes_on_the_results": {"notes": ["Within 1.5 eV of the Fermi level the density of states, per eV and atom and averaged over about 0.1 eV, is highest (0.36) at −1.25 eV. Within 1.5 eV of the Fermi level it is lowest (0.23) at −0.10 eV.", "The rest of the states lies in shells that aren't named, such as most elements' outer s, or in no orbital, as between the atoms. At the Fermi level it is so large that the named shells are a poor description. Most metals' empty p shells aren't projected on, so their neighbours' counts and shares take in part of that weight."]}, "run_times": {"this_property": ["Our DFT code, r²SCAN single point with density of states (4 atoms, 14×14×14 k-mesh, 26×26×26 k-mesh for the density of states): 14 s on 16 vCPUs (AMD EPYC)."]}}